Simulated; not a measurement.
{"material": "MgIr₂ on 4H-SiC(0001)", "family": "contacts to silicon carbide", "design": {"semiconductor": "4H-SiC", "face": "(0001)", "contact": "MgIr2"}, "name": "MgIr₂ on 4H-SiC(0001)", "semiconductor": "4H-SiC", "semiconductor_face": "(0001)", "contact": "MgIr2", "contact_structure": "relaxed from COD 7222586", "contact_space_group": "P6_3/mmc", "spin": "none, so any magnetic order is left out", "terminating_element": null, "segregated_element": null, "method": "Periodic cells of alternating semiconductor and contact, each with two interfaces and its own orientation of the contact, which takes the strain. The learned potential PET-MAD chose each cell's endings and arrangement. Our DFT code then relaxed all but the semiconductor's middle in r²SCAN (PAW, 480 eV). A barrier joins r²SCAN's Fermi level to the bulk's HSE06 band edges through the electrostatic potential in that middle, with spin–orbit coupling in the valence edge. It is the named face's, and the interface energy is the mean of that face's and the opposite one's. The interface energy is against the bulk semiconductor and the strained contact, whose strain energy is the learned potential's, at the chemical potentials given, which are in the middle of any range that is left free, and against the pure element for any added atoms. That with no reservoir has each cell at the potentials that favour it least, of those that the two crystals allow. A relaxation has settled once its forces are under 0.12 eV/Å and the next step promises under 0.03 eV, or once they are under 0.35 eV/Å and two steps have gained under 0.03 eV.", "check_against_measurements": {"summary": "This method failed its comparison with measurements on such contacts. Against 8 published barriers of cleanly laid or reacted contacts on bare 6H-SiC, it was 0.39 eV off (root mean square), and 0.18 eV too high on average. Seven more, on oxygen-covered 3C-SiC, were 0.71 eV too low. Over all 15, the difference between two contacts was 0.51 eV off, which is worse than the 0.41 eV of predicting none, and had the right sign in only 12 of 23 pairs that differ by 0.2 eV or more. Most compounds, and interface energies, are unchecked. The calculated gaps are 0.11 to 0.14 eV under the measured ones in Hara's thesis (Kyoto University). So these values are this method's, and aren't known to be a real contact's.", "properties": {}}, "notes": ["with one cell, the barrier is that of the arrangement found, and another search could give a different one", "on this polar face the barrier is rough, as the potential's slope in the semiconductor's middle is followed in a straight line to the face", "every interface is clean and at 0 K; the search lets the outer 3 to 4 Å of each crystal mix, which for a reactive metal can take up most or all of the contact, as that may be only 11 Å thick", "the search is short and can miss the lowest arrangement, and the barriers have no image lowering or band bending", "the k-mesh is shifted to leave out the zone's centre, so states at a band's very edge aren't sampled; a negative barrier means that the Fermi level lies in the band, and its size is rough", "VASP supplied the band edges' small steps from the k-mesh to the true extrema, and the spin–orbit shift", "the search could add or remove outer atoms, so the element that meets the contact needn't be the one that usually ends this face"], "electron_barrier_eV": 1.62, "hole_barrier_eV": 1.52, "hse06_band_gap_eV": 3.14, "interface_energy_J_per_m2": 0.86, "interface_energy_with_no_reservoir_J_per_m2": 1.2, "values_are": "means over the cells", "cells_without_a_result": 0, "barrier_standard_error_eV": 0.27, "barrier_standard_error_is": "from the 0.27 eV by which such a contact's cells usually scatter", "chemical_potentials_against_the_elements_eV": {"Si": -0.36, "C": -0.36, "Mg": -0.48, "Ir": -0.24}, "cells": [{"contact_face": "(0001)", "contact_strains_percent": [3.2, 3.2], "area_angstrom2": 24.6, "formula": "C27Ir12Mg6Si30", "electron_barrier_eV": 1.62, "hole_barrier_eV": 1.52, "interface_energy_J_per_m2": 0.86, "rough_electron_barrier_at_the_opposite_face_eV": 1.06, "k_mesh": [6, 6, 1], "largest_force_eV_per_angstrom": 0.075, "relaxation_settled": true, "thickest_mixed_layer_angstrom": 0.0, "contact_atoms": 18, "contact_atoms_over_3.6_angstrom_from_the_semiconductors": 11, "structure_from_the_learned_potential": {"lattice_angstrom": [[0.0, 5.327, 0.0], [-4.614, -2.664, 0.0], [-0.006, 1.79, 36.674]], "species": ["Mg", "Ir", "Ir", "Ir", "Si", "Si", "Si", "C", "C", "C", "Si", "Si", "Si", "C", "C", "C", "Si", "Si", "Si", "C", "C", "C", "Si", "Si", "Si", "C", "C", "C", "Si", "Si", "Si", "C", "C", "C", "Si", "Si", "Si", "C", "C", "C", "Si", "Si", "Si", "C", "C", "C", "Si", "Si", "Si", "C", "C", "C", "Si", "Si", "Si", "C", "C", "C", "Si", "Si", "Si", "Mg", "Ir", "Mg", "Ir", "Ir", "Ir", "Mg", "Ir", "Mg", "Ir", "Ir", "Ir", "Mg", "Ir"], "cartesian_positions_angstrom": [[-4.607, 0.889, -15.484], [-2.699, 1.991, -13.769], [-1.915, -0.673, -13.766], [-0.002, 1.337, -13.768], [-4.603, 2.309, -12.252], [-1.241, 2.845, -12.25], [-3.389, 0.162, -12.252], [-1.533, 2.67, -10.391], [-4.611, 2.651, -10.392], [-3.089, -0.002, -10.392], [-1.544, -0.885, -9.763], [-3.071, 1.776, -9.763], [-0.003, 1.766, -9.763], [-1.542, -0.887, -7.88], [-3.071, 1.775, -7.88], [-4.615, -0.895, -7.88], [-4.613, 0.886, -7.247], [-3.076, 3.549, -7.239], [-1.538, 0.885, -7.238], [-1.537, 0.888, -5.349], [-3.076, -1.777, -5.35], [-4.614, 0.888, -5.355], [-4.613, -0.888, -4.723], [-1.538, 4.439, -4.722], [-3.076, 1.774, -4.723], [-4.614, -0.888, -2.836], [-1.538, 4.44, -2.836], [-3.076, 1.776, -2.836], [-3.076, 0.0, -2.205], [0.0, 0.0, -2.205], [-1.538, 2.664, -2.205], [-3.076, 0.0, -0.312], [0.0, 0.0, -0.312], [-1.538, 2.664, -0.312], [-4.614, -0.888, 0.312], [-1.538, 4.44, 0.312], [-3.076, 1.776, 0.312], [-4.614, -0.888, 2.199], [-1.538, 4.44, 2.199], [-3.076, 1.776, 2.199], [-1.538, 0.888, 2.83], [-3.076, -1.776, 2.83], [-4.614, 0.888, 2.83], [-1.543, 0.885, 4.728], [-3.076, -1.767, 4.728], [-4.606, 0.886, 4.728], [-4.628, -0.893, 5.349], [-1.524, 4.43, 5.35], [-3.073, 1.793, 5.349], [-0.026, 1.766, 7.244], [-1.513, 4.423, 7.244], [-3.071, 1.806, 7.244], [-3.075, 0.001, 7.745], [-4.612, 2.666, 7.915], [-1.537, 2.666, 7.938], [-3.075, -0.0, 9.537], [-4.612, 2.665, 9.884], [-1.539, 2.665, 9.973], [-4.438, -0.842, 10.459], [-3.124, 1.601, 10.459], [-1.662, -0.754, 10.459], [-1.541, 2.671, 12.424], [-3.077, 0.006, 12.452], [-0.009, 0.01, 13.298], [-2.275, 1.377, 14.682], [-0.058, 2.681, 14.686], [-2.3, 3.948, 14.687], [-0.006, 0.005, 16.185], [-3.08, 0.012, 16.695], [-1.542, 2.673, 17.284], [-1.465, 0.012, 18.719], [-3.889, 1.408, 18.72], [-3.886, -1.387, 18.718], [-1.541, 2.683, 20.344], [-3.075, 0.01, 20.759]]}, "structure_relaxed_in_r2scan": {"lattice_angstrom": [[0.0, 5.327, 0.0], [-4.614, -2.664, 0.0], [-0.016, 1.786, 36.701]], "species": ["Mg", "Ir", "Ir", "Ir", "Si", "Si", "Si", "C", "C", "C", "Si", "Si", "Si", "C", "C", "C", "Si", "Si", "Si", "C", "C", "C", "Si", "Si", "Si", "C", "C", "C", "Si", "Si", "Si", "C", "C", "C", "Si", "Si", "Si", "C", "C", "C", "Si", "Si", "Si", "C", "C", "C", "Si", "Si", "Si", "C", "C", "C", "Si", "Si", "Si", "C", "C", "C", "Si", "Si", "Si", "Mg", "Ir", "Mg", "Ir", "Ir", "Ir", "Mg", "Ir", "Mg", "Ir", "Ir", "Ir", "Mg", "Ir"], "cartesian_positions_angstrom": [[-4.61, 0.882, -15.482], [-2.67, 2.01, -13.747], [-1.941, -0.639, -13.757], [-0.005, 1.307, -13.746], [-4.585, 2.29, -12.247], [-1.227, 2.876, -12.25], [-3.414, 0.162, -12.249], [-1.533, 2.673, -10.39], [-4.608, 2.654, -10.388], [-3.086, -0.001, -10.389], [-1.542, -0.885, -9.762], [-3.07, 1.777, -9.762], [-0.002, 1.77, -9.762], [-1.541, -0.885, -7.876], [-3.071, 1.776, -7.876], [-4.616, -0.893, -7.876], [-4.614, 0.888, -7.246], [-3.076, 3.551, -7.24], [-1.538, 0.887, -7.237], [-1.538, 0.888, -5.348], [-3.076, -1.776, -5.35], [-4.614, 0.888, -5.353], [-4.614, -0.887, -4.722], [-1.537, 4.439, -4.722], [-3.076, 1.776, -4.722], [-4.614, -0.888, -2.836], [-1.538, 4.44, -2.836], [-3.076, 1.776, -2.836], [-3.076, 0.0, -2.205], [0.0, 0.0, -2.205], [-1.538, 2.664, -2.205], [-3.076, 0.0, -0.312], [0.0, 0.0, -0.312], [-1.538, 2.664, -0.312], [-4.614, -0.888, 0.312], [-1.538, 4.44, 0.312], [-3.076, 1.776, 0.312], [-4.614, -0.888, 2.199], [-1.538, 4.44, 2.199], [-3.076, 1.776, 2.199], [-1.538, 0.888, 2.83], [-3.076, -1.776, 2.83], [-4.614, 0.888, 2.83], [-1.543, 0.883, 4.722], [-3.076, -1.767, 4.722], [-4.605, 0.885, 4.722], [-4.63, -0.894, 5.348], [-1.523, 4.428, 5.349], [-3.072, 1.794, 5.348], [-0.025, 1.767, 7.236], [-1.514, 4.424, 7.236], [-3.07, 1.805, 7.236], [-3.075, 0.001, 7.74], [-4.612, 2.665, 7.915], [-1.536, 2.665, 7.942], [-3.074, 0.001, 9.525], [-4.612, 2.665, 9.866], [-1.536, 2.666, 9.962], [-4.432, -0.847, 10.454], [-3.13, 1.602, 10.453], [-1.659, -0.75, 10.453], [-1.542, 2.671, 12.397], [-3.07, 0.002, 12.447], [-0.014, 0.015, 13.293], [-2.256, 1.354, 14.686], [-0.044, 2.736, 14.672], [-2.335, 3.926, 14.688], [-0.009, 0.012, 16.218], [-3.081, 0.01, 16.711], [-1.546, 2.665, 17.3], [-1.492, 0.014, 18.796], [-3.906, 1.363, 18.793], [-3.863, -1.386, 18.797], [-1.548, 2.67, 20.313], [-3.085, 0.012, 20.86]]}}], "notes_on_the_results": {"notes": ["the search could add or remove atoms at the chemical potentials given, as if from a reservoir, and the interface energy includes what that gained; had the two crystals been their only source, with pure elements left over, the same cells would give 1.20 J/m², or less if those elements reacted in turn"]}, "run_times": ["structure search with the learned potential PET-MAD (75 atoms): 364 s on 16 vCPUs (AMD EPYC).", "r²SCAN relaxation in our DFT code (75 atoms): 79 s on 16 vCPUs (Intel Xeon).", "r²SCAN single point in our DFT code (75 atoms): 148 s on 16 vCPUs (Intel Xeon)."]}